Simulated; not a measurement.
{"formula": "Zr4AlC3", "space_group": "P6_3/mmc", "property": "relaxed structure and formation energy", "method": {"name": "r²SCAN", "program": "dft", "known_error": "On alloys and other crystals with few anions or none in our tests, it missed measured formation enthalpies by 0.05 eV per atom and volumes by 1.5% on average. Its competing phases and elements may have used any of our builds. Put on one zero, their energies agreed within 0.13 meV per atom in nine of ten, but about one magnetic run in fifty ended in another state."}, "notes": ["A learned potential took the relaxation's first steps, and DFT finished it. No distortion of lower symmetry was looked for, except any that an order of spins or orbitals brings, so the crystal may be unstable against one.", "The hull is built from a list of measured and predicted phases of these elements, in the same method. Most of those were relaxed by a learned potential and then loosely by DFT, which in a few left the potential's cell as it was.", "In our tests the cohesive energies of 22 transition metals missed by 0.4 eV per atom on average, and a compound carries its elements' errors in proportion.", "The states at the Fermi level are averaged over about 0.1 eV.", "A label such as Zr1 counts that element's sites, in the structure's order.", "The formation energy is relative to ω-Zr (lower in r²SCAN than its usual form), fcc Al and graphite.", "Our list of phases has no other structure of this formula, so none was compared."], "values": {"formation_energy_eV_per_atom": -0.894, "energy_above_hull_meV_per_atom": 16, "cohesive_energy_eV_per_atom": 7.04, "band_gap_eV": 0.0, "states_at_fermi_level_per_eV_per_atom": 0.18, "unenhanced_sommerfeld_coefficient_mJ_per_K2_per_mol_of_atoms": 0.43, "density_g_per_cm3": 5.81, "volume_Å3_per_atom": 15.28, "magnetic_order": "none", "dimensions_of_bonding": 3, "is_polar": false, "nearest_neighbours_Å": {"Zr–C": 2.25, "Zr–Al": 3.06}, "neighbours": {"Zr1": "3 C at 2.25 Å, 3 Al at 3.06 Å and 9 Zr (3 at 3.27 and 6 at 3.34 Å)", "Zr2": "6 C (3 at 2.33 and 3 at 2.43 Å) and 12 Zr (3 at 3.26, 3 at 3.27 and 6 at 3.34 Å) [ZrC₆ octahedron]", "Al": "6 Zr at 3.06 Å", "C1": "6 Zr at 2.33 Å", "C2": "6 Zr (3 at 2.25 and 3 at 2.43 Å)"}, "shortest_distances_of_other_pairs_Å": {"Al–Al": 3.34}, "lowest_mixture_of_other_formulas": [{"formula": "Zr6C5", "space_group": "C2/m", "share_of_atoms": 0.516, "formation_energy_eV_per_atom": -0.975, "structure_is_from": "Alexandria"}, {"formula": "Zr10C9", "space_group": "C2/c", "share_of_atoms": 0.297, "formation_energy_eV_per_atom": -0.987, "structure_is_from": "the Materials Project"}, {"formula": "ZrAl2", "space_group": "P6_3/mmc", "share_of_atoms": 0.188, "formation_energy_eV_per_atom": -0.607, "structure_is_from": "the Materials Project"}], "energy_above_that_mixture_meV_per_atom": 16}, "structure": {"cell": {"a": 3.341, "c": 25.3}, "sites": [["Zr", "4e", 0, 0, 0.1562], ["Zr", "4f", "1/3", "2/3", 0.0519], ["Al", "2c", "1/3", "2/3", 0.25], ["C", "2a", 0, 0, 0], ["C", "4f", "1/3", "2/3", 0.61]], "relaxed_in": "r²SCAN", "before_relaxation": {"source": "a calculated one, made by putting other elements into a structure from the Materials Project or the Crystallography Open Database and relaxing it with the learned potential PET-OMat", "space_group": "P6_3/mmc", "cell": {"a": 3.333, "c": 25.451}, "sites": [["Zr", "4e", 0, 0, 0.1554], ["Zr", "4f", "1/3", "2/3", 0.0517], ["Al", "2c", "1/3", "2/3", 0.25], ["C", "2a", 0, 0, 0], ["C", "4f", "1/3", "2/3", 0.6093]]}}, "notes_on_the_results": {"notes": ["Through its 3 C, Zr1 shares edges with 3 Zr, and corners with 9 Zr (Zr–C–Zr 96 to 174°). Through its 6 C, Zr2 shares edges with 12 Zr, and corners with 6 Zr (Zr–C–Zr 174 to 180°). That count leaves out Al.", "The relaxed crystal is itself among the listed phases, one from OQMD.", "No lower state came from starting with parallel spins."]}, "run_times": {"relaxation_and_ground_state": ["The learned potential PET-MAD, first guess at the structure, which DFT may not use (16 atoms): 13 s on 4 vCPUs (AMD EPYC).", "r²SCAN single point, 5 runs (16 atoms): from 10 s (49 k-points, spin-polarised) to 24 s (242 k-points, spin-polarised, light settings) on 4 vCPUs (AMD EPYC), summing to 89 s.", "r²SCAN relaxation (16 atoms, 242 k-points, 4 steps): 10 s on 16 vCPUs (AMD EPYC).", "r²SCAN single point with band energies (16 atoms, 288 k-points, bands at 106 k-points): 13 s on 16 vCPUs (AMD EPYC).", "Together these used 13 vCPU-minutes."]}}